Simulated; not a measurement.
{"formula": "Na3Ce2SmS6", "space_group": "C2/m", "property": "band gap", "method": {"name": "HSE06, without phonons or spin–orbit coupling", "program": "our DFT code", "known_error": "We have no test on such magnets, and in our tests on 44 magnetic insulators of 3d metals HSE06 missed the measured gap by 0.7 eV on average."}, "notes": ["The least direct gap is taken within one spin.", "Real 4f levels can lie within the gap, and absorb light below it.", "Coordinates of k are in the reciprocal axes of the conventional cell.", "The remaining notes are on the crystal's structure and ground state.", "Sm is calculated as trivalent, with its 4f electrons held in the core, so their moment and levels are left out. Its PAW file is pslibrary's, regenerated with an added f projector that was set by agreement with VASP.", "r²SCAN leaves the 4f electron of trivalent Ce at the Fermi level, which can make an insulator a metal. A partly filled 4f shell has several states in r²SCAN, and a calculation can end in one that is up to 0.1 eV per atom above the lowest. Sm's empty 4f level may really lie below the conduction band, and narrow the gap.", "r²SCAN can choose the wrong magnetic order, or give one to a crystal that really has none."], "caution": "The crystal's structure or ground state is in some doubt; see the notes after the results.", "structure": {"cell": {"a": 7.161, "b": 12.404, "c": 7.039, "beta": 109.82}, "sites": [["Na", "2a", 0, 0, 0], ["Na", "4g", 0, 0.3337, 0], ["Ce", "4h", 0, 0.1667, 0.5], ["Sm", "2d", 0, 0.5, 0.5], ["S", "4i", 0.2492, 0, 0.7336], ["S", "8j", 0.2424, 0.3356, 0.7344]], "relaxed_in": "r²SCAN", "starting_structure": "a calculated one from the Alexandria database"}, "values": {"band_gap_eV": 2.86, "gap_type": "indirect", "valence_top_at": "zone-boundary point k = (0, 0, 0.5)", "conduction_bottom_at": "zone-boundary point k = (0, 1, 0)", "least_direct_gap_eV": 2.89, "least_direct_gap_at": "zone-boundary point k = (0, 1, 0)"}, "ground_state": {"method": "r²SCAN", "program": "our DFT code", "energy_above_hull_meV_per_atom": 1, "band_gap_eV": 0.76, "magnetic_order_without_the_4f_moments_of_Sm": "ferromagnetic", "kind_of_order_is_decided_in_this_method": false}, "notes_on_the_results": {"notes": ["Both edges belong to the majority spin.", "The remaining notes are on the crystal's structure and ground state.", "The magnetic order is undecided, since the lowest states are too close to rank with confidence.", "The gap depends on the order: in r²SCAN and on the same k-points, another state, with opposed spins and no net moment, has a gap that is 0.11 eV wider."]}, "run_times": {"this_property": ["Our DFT code, HSE06 single point with band energies (12 atoms, 3×3×3 k-mesh, bands at 5 k-points, spin-polarised): 2.6 min on 16 vCPUs (Intel Xeon)."]}}